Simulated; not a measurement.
{"formula": "V5IrPt4", "space_group": "P4/mmm", "property": "Mössbauer parameters", "of": {"nucleus": "193Ir"}, "method": {"name": "r²SCAN", "program": "our DFT code", "known_error": "These runs use our DFT code's usual PAW data, as the ground state did."}, "notes": ["The hyperfine field rests on the calculated magnetic order, leaves out its orbital and dipolar parts, which can be as large, and isn't given as a value. It has hardly been tested at this nucleus, and may be several times off.", "Spin–orbit coupling is left out, which can move the gradients at and beside Ir and Pt. In our tests it moved some heavy elements' by next to nothing, and Bi's in Bi₂Se₃ by over half.", "The gradients are those of the magnetic state, whose order, uneven filling of the orbitals or slight distortion can give a site a gradient or an asymmetry that the structure's symmetry forbids.", "The remaining notes are on the crystal's structure and ground state.", "r²SCAN can give a metal moments that are too large, or that the real one lacks, and can choose the wrong order."], "structure": {"cell": {"a": 2.712, "c": 19.181}, "sites": [["V", "1a", 0, 0, 0], ["V", "2g", 0, 0, 0.2019], ["V", "2g", 0, 0, 0.4047], ["Ir", "1d", 0.5, 0.5, 0.5], ["Pt", "2h", 0.5, 0.5, 0.1012], ["Pt", "2h", 0.5, 0.5, 0.302]], "relaxed_in": "r²SCAN", "starting_structure": "a calculated one from the Alexandria database"}, "values": {"sites": {"Ir": {"isomer_shift_mm_per_s": 1.42, "quadrupole_splitting_mm_per_s": 1.08, "Vzz_1e21_V_per_m2": 7.0, "asymmetry": 0, "Vzz_axis": "along c", "contact_hyperfine_field_T": null}}}, "ground_state": {"method": "r²SCAN", "program": "our DFT code", "energy_above_hull_meV_per_atom": 41, "magnetic_order": "antiferromagnetic", "kind_of_order_is_decided_in_this_method": false}, "repeats": [{"of": "a Mössbauer calculation", "report": ["Where the record gives no value, any figure that this repeat has for it isn't a value either.", "The quadrupole splitting couldn't be repeated. The electrons did not reach self-consistency.", "By ABINIT in r²SCAN, with every atom held where it was in our DFT code's calculation, the isomer shift of ¹⁹³Ir is +1.37 mm/s at Ir. ABINIT freezes the core electrons, so it has a straight-line calibration of its own, which misses 7 measured sites by 0.18 mm/s on average.", "ABINIT's shift is for our DFT code's structure, and comes from a line of its own, fitted to nearly the same measured crystals."]}], "notes_on_the_results": {"notes": ["The parameters are for atoms at rest. Velocities are for the γ ray of 73 keV. The splitting has the sign of eQVzz, for the ground level's tabulated quadrupole moment Q of +751 mb (Stone, IAEA, INDC(NDS)-0833, 2021).", "At Ir the calculation gives a contact hyperfine field of zero.", "By Löwdin's projections in our DFT code, Ir's d orbitals hold 7.92 electrons, and dxy + dx²−y² − (dxz + dyz)/2 − dz² is −0.01, with z along the axis of Vzz. These counts move charge from anions to cations, so they compare only between sites with like neighbours, and to about 0.03 electron. A positive imbalance makes Vzz more positive, but uneven p orbitals, which aren't counted, often outweigh it.", "The isomer shift is against Ir metal, from the density at the nucleus by a straight line that is fitted to the measured shifts of 7 sites. So few sites make the known error itself unsure, and five of them are complex ions, which we calculated in salts of our own choice."]}, "run_times": {"this_property": ["Our DFT code, r²SCAN single point with electric field gradients (20 atoms, 676 k-points, spin-polarised): 3.0 min on 16 vCPUs (Intel Xeon).", "Our DFT code, r²SCAN single point with electric field gradients on a coarser k-mesh as a check (20 atoms, 324 k-points, spin-polarised): 2.3 min on 4 vCPUs (Intel Xeon).", "Our DFT code, r²SCAN single point (20 atoms, 392 k-points, spin-polarised): 65 s on 16 vCPUs (AMD EPYC).", "Together these used 75 vCPU-minutes."]}}